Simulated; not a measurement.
{"formula": "Rb2Si2O5", "space_group": "C2/c", "property": "effective masses", "method": {"name": "r²SCAN without spin–orbit coupling or phonons, as the bare bands' conductivity masses, averaged over each edge's carriers at 300 K", "program": "The DFT code and BoltzTraP2 26.3.1", "known_error": "We have no test on bands as narrow as its holes', whose masses depend strongly on the functional, and whose real carriers often hop as small polarons, while in our tests the electrons' masses of 12 semiconductors were 8% off HSE06's."}, "notes": ["A carrier's mass is the harmonic mean over directions.", "The distance to the next band is the least at one k-point, among the states within 0.1 eV of the edge.", "Values are capped at 50 mₑ. A heavier mass is only rough, and the interpolation's noise can make it far too light.", "The remaining notes are on the crystal's structure and ground state.", "The gap in r²SCAN is typically 20 to 30% too narrow, by our tests."], "caution": "The crystal's structure or ground state is in some doubt; see the notes after the results.", "structure": {"cell": {"a": 10.142, "b": 8.417, "c": 14.752, "beta": 89.79}, "sites": [["Rb", "8f", 0.0799, 0.1132, 0.1038], ["Rb", "8f", 0.1512, 0.4004, 0.5727], ["Si", "8f", 0.1142, 0.2056, 0.8191], ["Si", "8f", 0.1394, 0.4122, 0.2941], ["O", "4e", 0, 0.3482, 0.25], ["O", "4e", 0, 0.8632, 0.25], ["O", "8f", 0.0814, 0.1684, 0.9211], ["O", "8f", 0.1307, 0.3943, 0.7959], ["O", "8f", 0.1683, 0.3349, 0.3888], ["O", "8f", 0.2466, 0.3767, 0.2127]], "relaxed_in": "r²SCAN", "starting_structure": "a calculated one from the Materials Project"}, "values": {"electron_mass_mₑ": 0.48, "electron_masses_by_direction_mₑ": {"along a": 0.46, "along b": 0.47, "along c": 0.52}, "electron_density_of_states_mass_mₑ": 0.48, "effective_density_of_conduction_states_at_300_K_per_cm3": 8.3e+18, "conduction_bottom_at": "Γ", "distance_to_the_next_conduction_band_eV": 0.58, "hole_mass_mₑ": 8.4, "hole_masses_by_direction_mₑ": {"at 9° from [101]": 3.5, "at 12° from [10−1]": 19, "along b": "over 50"}, "hole_density_of_states_mass_mₑ": 8.6, "effective_density_of_valence_states_at_300_K_per_cm3": 6.3e+20, "valence_top_at": "Γ", "distance_to_the_next_valence_band_eV": 0.0}, "ground_state": {"method": "r²SCAN", "program": "dft", "energy_above_hull_meV_per_atom": 10, "magnetic_order": "none"}, "notes_on_the_results": {"notes": ["Holes, whose edge lies at Γ: 3.45 mₑ at 9° from [101], 19.2 at 12° from [10−1] and 72 along b, with a harmonic mean of 8.44. Their density-of-states mass, with all bands and valleys, is 8.61 mₑ. At the edge's own wavevector, the next band lies 0.09 eV lower. Among the states within 0.1 eV of the edge, that vertical distance falls to zero.", "The remaining notes are on the crystal's structure and ground state.", "The crystal's relaxation moved far from the starting structure.", "The crystal lies 10 meV per atom above another structure of this formula, one built by analogy with a form of Cs₂Si₂O₅, in space group P2_1/c."]}, "run_times": {"this_property": ["r²SCAN single point with band energies, 6 runs (36 atoms, 16 k-points): from 21 s (bands at 30 k-points) to 81 s (bands at 320 k-points) on 16 vCPUs (AMD EPYC), summing to 4.6 min.", "BoltzTraP2, band interpolation and Boltzmann transport (36 atoms, 12 bands, 507 irreducible k-points): 12 s on 4 vCPUs (AMD EPYC).", "Together these used 74 vCPU-minutes."]}}